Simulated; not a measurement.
{"formula": "K4IrO5", "space_group": "I4", "property": "refractive index and optical absorption", "method": {"name": "r²SCAN by independent particles, moved to HSE06's gap, without excitons, local fields, phonons or spin–orbit coupling", "program": "our DFT code", "known_error": "We have no test on magnets, and in our tests on 54 other crystals with direct gaps over 1.2 eV, it missed the refractive index measured below the gap by 3% on average."}, "notes": ["Spin–orbit coupling, which is left out, may change the gap and this spectrum.", "The onsets share the error of HSE06's gap. In our one test on a magnet of a 4d or 5d metal HSE06's gap was about 2 eV wider than the measured one, and in 44 magnetic insulators of 3d metals it missed by 0.7 eV on average.", "The remaining notes are on the crystal's structure and ground state.", "With spin–orbit coupling a gap in r²SCAN is usually too narrow, so it needn't be nearer the real one than the gap without.", "The magnetic orders were compared without spin–orbit coupling, which is strong on Ir, and can change which is lowest.", "r²SCAN can choose the wrong magnetic order, or give one to a crystal that really has none."], "caution": "Some of these results are doubtful; see the notes after them.", "values": {"refractive_index_at_long_wavelengths": 1.94, "electronic_permittivity": 3.78, "refractive_index_at_589_nm": 2.1, "refractive_index_at_589_nm_by_polarisation": {"across c": 2.2, "along c": 1.86}, "birefringence_at_long_wavelengths": 0.234, "birefringence_at_589_nm": 0.346, "abbe_number": null, "onset_of_direct_absorption_at_1_per_μm_eV": 2.43, "onset_above_band_gap_eV": 0.04, "onset_of_direct_absorption_at_10_per_μm_eV": 2.6, "direct_absorption_at_589_nm_per_μm": 0, "efficiency_of_an_ideal_solar_cell_0.5_μm_thick_by_direct_absorption_percent": 11.1}, "structure": {"cell": {"a": 8.039, "c": 5.383}, "sites": [["K", "8c", 0.098, 0.2991, 0], ["Ir", "2a", 0, 0, 0.456], ["O", "2a", 0, 0, 0.1128], ["O", "8c", 0.0735, 0.225, 0.506]], "relaxed_in": "r²SCAN", "starting_structure": "a calculated one from the Alexandria database"}, "ground_state": {"method": "r²SCAN", "program": "our DFT code", "energy_above_hull_meV_per_atom": 22, "magnetic_order": "antiferromagnetic"}, "repeats": [{"of": "an absorption spectrum", "report": ["Where the record gives no value, any figure that this repeat has for it isn't a value either.", "Optical spectrum by independent particles, in VASP with r²SCAN, on the structure that r²SCAN relaxed in our DFT code, without excitons, local fields, phonons or spin–orbit coupling. It takes from our DFT code what the highest bands add to ε₁. VASP's own direct gap at our DFT code's k-point is 1.19 eV, against 1.18 in our DFT code. VASP's spectrum is moved to the first run's gaps in HSE06, which weren't repeated here.", "It gives: Kane energy of the transition across the least direct gap, 0.01 eV; photon energy at which absorption reaches 1 per μm, 2.45 eV; height of the onset of absorption above the band gap, 0.06 eV; absorption coefficient at 589 nm, 0.00 per μm; spread of the onset of absorption between polarisations, 0.14 eV; refractive index at 589 nm, 2.10; birefringence at 589 nm, 0.344; electronic permittivity by independent particles, 3.81; long-wave birefringence by independent particles, 0.235; limiting solar efficiency of a film 500 nm thick, 10.9%."]}], "notes_on_the_results": {"notes": ["Every transition is moved up by 1.23 eV, which makes the least direct gap 2.41 eV, as in HSE06. The band gap in HSE06 is 2.39 eV, and without phonons nothing is absorbed between the two.", "The transition across r²SCAN's least direct gap is forbidden or nearly so: its Kane energy 2|p|²/m is under 0.01 eV. The first transition at that point whose mean Kane energy is 1 eV or more lies 2.85 eV higher.", "Some polarisation reaches 1 per μm at 2.42 eV, and at 2.57 eV all of them do, a spread of 0.15 eV. By axis, it is first reached at 2.42 eV across c and 2.57 eV along c.", "Up to 9 eV, the mean ε₂, smoothed by 0.1 eV, has 5 peaks, of which the lowest in energy and the most prominent are 1.7 at 2.7 eV, 10 at 3.9 eV, 4.0 at 5.2 eV and 5.5 at 8.8 eV.", "The mean index rises by 0.3504 from 656 to 486 nm, for an Abbe number of 3.1, which doesn't count, since the crystal absorbs at or near those wavelengths.", "Sunlight (AM1.5G) offers 7.6 mA/cm² above the band gap of 2.39 eV, of which a film 500 nm thick on a mirror, with no reflection at its front, absorbs 5.8. With only the radiative loss of a perfect absorber with that gap, a film's efficiency would be 11.1%. That is as uncertain as the absorption near the edge.", "The shift exceeds the gap that it corrects, so the strength of the absorption near the edge is uncertain. Where that absorption is strong, the index is uncertain too, even at long wavelengths. In a magnet one shift for all transitions is crude, and those within an ion's own shell, which colour many such crystals, are missing. If p, d or f levels of Ir form a band edge, spin–orbit coupling mixes them, which can brighten a weak or forbidden transition, though not one that parity forbids, and can shrink the spread between polarisations.", "The remaining notes are on the crystal's structure and ground state.", "Without a U, the gap in r²SCAN of a compound with moments on an open d shell can be several times too narrow."]}, "run_times": {"this_property": ["Our DFT code, HSE06 single point with band energies (20 atoms, 36 k-points, bands at 7 k-points, spin-polarised): 2.6 min on 16 vCPUs (Intel Xeon).", "Our DFT code, r²SCAN single point with independent-particle optics (20 atoms, 128 k-points, 163 bands, k·p interpolation between the k-points, spin-polarised): 86 s on 16 vCPUs (Intel Xeon).", "Our DFT code, r²SCAN single point with independent-particle optics (20 atoms, 128 k-points, 1 k-point for the optics, 38 empty bands, spin-polarised): 28 s on 16 vCPUs (Intel Xeon).", "Together these used 71 vCPU-minutes."]}}